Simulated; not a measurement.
{"formula": "CaY6S8", "space_group": "Fm-3m", "property": "band gap", "method": {"name": "HSE06, without phonons or spin–orbit coupling", "program": "dft", "known_error": "In our tests HSE06 closed several narrow gaps, of up to 0.3 eV, and an optical one of 0.75 eV. A zero can also be false where the real crystal has a lower symmetry."}, "notes": ["The calculation keeps the crystal's symmetry, so it could miss a gap that needs orbitals or charges to order, or atoms to pair."], "values": {"band_gap_eV": 0.0}, "structure": {"cell": {"a": 11.048}, "sites": [["Ca", "4a", 0, 0, 0], ["Y", "24d", 0, 0.25, 0.25], ["S", "8c", 0.25, 0.25, 0.25], ["S", "24e", 0.2509, 0, 0]], "relaxed_in": "r²SCAN", "starting_structure": "a calculated one from the Alexandria database"}, "ground_state": {"method": "r²SCAN", "program": "dft", "energy_above_hull_meV_per_atom": 11, "band_gap_eV": 0.0, "magnetic_order": "none"}, "run_times": {"this_property": ["HSE06 single point with band energies (15 atoms, 4×4×4 k-mesh, bands at 4 k-points): 1.7 min on 16 vCPUs (AMD EPYC)."]}}